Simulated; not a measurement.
{"material": "A free film of cubic (Fm-3m) HfO2 with (111) faces, 2 layers of cations thick, at its crystal's own lattice, bare", "series": ["A free film of HfO2 with faces that come from the fluorite cube's {111}, 2 layers of cations thick, at its crystal's own lattice, bare. What changes is the phase and its face.", "A free film of cubic (Fm-3m) HfO2 with (111) faces, at its crystal's own lattice, bare. What changes is the thickness.", "A free film of a compound in the phase cubic (Fm-3m) with (111) faces, 2 layers of cations thick, at its crystal's own lattice, bare. What changes is the compound."], "method": "Plane-wave PAW DFT in VASP 6.6.1, with static nuclei and a 600 eV cutoff, on a neutral periodic film of Hf8O16 with 14 Å of vacuum and a dipole correction. It was cut from the crystal's r²SCAN+rVV10 structure (indexed on a cell of 5.040, 5.040 and 5.040 Å at 90.0°, 90.0° and 90.0°), with a face of 7.127 × 7.127 Å at 60.0°. Energies are on a 1×2 k-mesh that is shifted off Γ. Levels are on a 2×2 one with Γ, which can miss a band's edge, and so are HSE06's energies, as differences from r²SCAN+rVV10's. One-shot HSE06 is HSE06's energy and levels on r²SCAN+rVV10's orbitals, without self-consistency. There is no vibrational energy, substrate or electrode. The learned potential PET-MAD, with an electrostatic term of ours, relaxed 241 arrangements of a face on 1 cut between the layers of cations, with the inside held, and then 13 whole films. With its steps, r²SCAN+rVV10 relaxed 1 structure. No larger cell was searched, and no other phase unless the film fell into it. Every atom was free, with no symmetry. The other functionals' values are single points on that structure and on its crystal's. By our own marks, a film keeps its phase if at most a twentieth of its middle layers' bonds break, as few are new, and as vectors they lie within 0.11 Å of the crystal's on average. A bond that moves by over 1.2 Å counts as broken.", "known_errors": ["r²SCAN+rVV10's bare surface energies, as means over Wulff shapes, against 17 measured on oxides, nearly all by calorimetry on powders: 28% off on average (our mark is 25%), and 7 are too large in size; the changes between them are 79% off (mark 50%), and 37 of 49 go the right way. This missed our marks. The measurements disagree too: monoclinic ZrO2 has 3.45 J/m² by its heat of solution (Radha et al., 2009), and 1.93 by that of adsorbing water (Drazin and Castro, 2015).", "r²SCAN+rVV10's shifts of the outer atoms, against 18 from diffraction on TiO2, Al2O3, MgO and ZnO: 64% off on average (our mark is 40%), and 12 are too large in size; 16 of 18 have the right sign. This missed our marks.", "The crystals' ionisation energies in HSE06, one-shot or self-consistent, against 9 from photoemission on oxides and GaN: 7% off on average (our mark is 10%), and 3 are too large in size; the changes between them are 71% off (mark 50%), and 24 of 27 go the right way. This missed our marks.", "A search with twice the effort, from another seed, found a lower form, by over 0.02 J/m², in 0 of 40 bare films that keep their phase. The largest gain was 0.00 J/m², or 0% of their mean surface energy.", "The records give the forms so found, but a film with no such start may have missed as much.", "In PBEsol, Quantum ESPRESSO's energies for each area differ from VASP's by 1.1% on average, in 82 of our bare films.", "On average over the 348 of our bare HfO2 films that had both, one-shot HSE06 differs from self-consistent HSE06 by 0.3% in the energy for each area, +0.05 eV (+0.6%) in the ionisation energy and +0.13 eV (+2.5%) in the gap.", "Another code, our DFT code, with its own PAW files, puts the polar, antipolar and tetragonal crystals' r²SCAN+rVV10 energies over the monoclinic's within 2.1 meV per cation of VASP's, and within 3.5%."], "thickness_at_the_crystal's_density_nm": 0.58, "r²SCAN+rVV10_phase": "Of the 32 bonds that its middle has as cut, it has broken 0, and it has made 0 new. As vectors they lie 0.06 Å from the crystal's. The coordination there is 6.9. So it keeps its phase.", "energies": {"about": "The film's energy over that of its crystal, for the area of its two faces, so it's their mean.", "surface_energy_J_per_m2": {"r²SCAN+rVV10": 1.299, "r²SCAN": 1.057, "PBEsol": 1.01, "LDA": 1.26, "one-shot HSE06": 0.951, "HSE06": 0.948, "spread_as_percent_of_the_main_value": 27}, "the_compound's_usual_phase": "monoclinic (P2₁/c)", "the_film's_energy_over_that_phase's_crystal_meV_per_cation": {"r²SCAN+rVV10": 1094.6, "r²SCAN": 958.9, "PBEsol": 897.0, "LDA": 1030.7, "one-shot HSE06": 890.7, "HSE06": 888.2}, "its_own_crystal's_part_of_that_meV_per_cation": {"r²SCAN+rVV10": 203.1, "r²SCAN": 233.2, "PBEsol": 203.4, "LDA": 166.0, "one-shot HSE06": 238.1, "HSE06": 237.2}}, "r²SCAN+rVV10_stress": {"about": "The film's stress beyond its crystal's, as the mean of its two faces. It's positive where a face would shrink, and x is along the cell's first axis.", "surface_stress_N_per_m": {"xx": 5.75, "yy": 5.74, "xy": 0.0}}, "levels_eV": {"the_top's_vacuum_over_the_bottom's": {"r²SCAN+rVV10": 0.0, "r²SCAN": 0.0, "PBEsol": 0.0, "LDA": 0.0, "HSE06": 0.0}, "about_the_edges": "Against the vacuum beside each face. The film's own edges are its last filled and first empty levels, wherever in the film they lie. The crystal's edges are those of the bulk, placed by the mean potential at the middle layers' cations, so they leave out surface states and confinement.", "the_film's_own_edges": {"r²SCAN+rVV10": {"top": {"ionisation_energy": 7.26, "electron_affinity": 2.21}, "bottom": {"ionisation_energy": 7.26, "electron_affinity": 2.21}, "gap": 5.05}, "one-shot HSE06": {"top": {"ionisation_energy": 7.98, "electron_affinity": 1.67}, "bottom": {"ionisation_energy": 7.98, "electron_affinity": 1.67}, "gap": 6.31}, "HSE06": {"top": {"ionisation_energy": 7.93, "electron_affinity": 1.73}, "bottom": {"ionisation_energy": 7.93, "electron_affinity": 1.73}, "gap": 6.2}}, "the_crystal's_edges": {"r²SCAN+rVV10": {"top": {"ionisation_energy": 7.01, "electron_affinity": 2.71}, "bottom": {"ionisation_energy": 7.01, "electron_affinity": 2.71}, "gap": 4.3}, "one-shot HSE06": {"top": {"ionisation_energy": 7.71, "electron_affinity": 2.25}, "bottom": {"ionisation_energy": 7.7, "electron_affinity": 2.25}, "gap": 5.45}, "HSE06": {"top": {"ionisation_energy": 7.67, "electron_affinity": 2.33}, "bottom": {"ionisation_energy": 7.67, "electron_affinity": 2.32}, "gap": 5.35}}}, "r²SCAN+rVV10_structure": {"about": "Coordinations are Hoppe's effective ones, with their weighted bond lengths. An anion's charge is Bader's, with its hydrogens'. A face's anions are those down to 1.2 Å under its outer layer of cations.", "space_group_within_0.05_A": "P3m1", "its_cut_leaves_two_like_faces": true, "the_crystal": {"coordination": 8.0, "bond_A": 2.182, "bader_charge_e": 2.7, "anions": ["8 O on 4 cations at 2.18 Å, -1.35 e"]}, "layers_of_cations_from_the_top": {"coordination": [6.9, 6.9], "bond_A": [2.173, 2.173], "bader_charge_e": [2.68, 2.68]}, "spacings_between_them_A": [2.828], "their_changes_from_the_crystal's_percent": [-2.8], "each_face's_anions_and_any_foreign_ones_inside": {"top": ["4 O on 3 cations at 2.20 Å, -1.35 e", "4 O on 4 cations at 2.16 Å, -1.33 e"], "bottom": ["4 O on 3 cations at 2.20 Å, -1.35 e", "4 O on 4 cations at 2.16 Å, -1.33 e"]}, "cell_A": [[7.127, 0.0, 0.0], [3.564, 6.172, 0.0], [0.0, 0.0, 18.4]], "fractional_positions": {"O": "0.6674 0.1673 0.6206; 0.6717 0.6640 0.6186; 0.1628 0.1722 0.6183; 0.1636 0.6654 0.6180; 0.3341 0.8340 0.5384; 0.3397 0.3299 0.5359; 0.8288 0.8402 0.5356; 0.8296 0.3315 0.5352; 0.0007 0.5007 0.4650; 0.0058 0.9968 0.4625; 0.4953 0.5066 0.4622; 0.4962 0.9984 0.4618; 0.6671 0.1673 0.3820; 0.6720 0.6638 0.3800; 0.1625 0.1728 0.3797; 0.1632 0.6651 0.3794", "Hf": "0.9993 0.5005 0.5777; 0.9977 0.0017 0.5762; 0.5010 0.4987 0.5760; 0.5007 0.0012 0.5758; 0.3326 0.8339 0.4240; 0.3309 0.3351 0.4225; 0.8342 0.8320 0.4223; 0.8339 0.3347 0.4221"}}, "run_times": ["a crystal's r²SCAN+rVV10 relaxation in VASP, with steps from PET-MAD (12 atoms): 375 s on 8 vCPUs (AMD EPYC).", "a search of the faces with the learned potential PET-MAD, 2 runs (24 atoms): 103 to 114 s each on 16 vCPUs (Intel Xeon).", "a film's r²SCAN+rVV10 relaxation in VASP, with steps from PET-MAD (24 atoms): 771 s on 8 vCPUs (AMD EPYC).", "a film's single points in VASP, in r²SCAN+rVV10, r²SCAN, PBEsol and the LDA, with Bader's charges by critic2 (24 atoms): 358 s on 8 vCPUs (AMD EPYC).", "a film's one-shot HSE06 single point in VASP, after one in r²SCAN+rVV10 (24 atoms): 234 s on 16 vCPUs (AMD EPYC).", "a film's HSE06 single point in VASP, after one in r²SCAN+rVV10 (24 atoms): 1,045 s on 16 vCPUs (Intel Xeon).", "a crystal's single points in VASP, in r²SCAN+rVV10, r²SCAN, PBEsol and the LDA, with Bader's charges by critic2, 2 runs (12 atoms): 202 to 262 s each on 8 vCPUs (AMD EPYC).", "a crystal's one-shot HSE06 single point in VASP, after one in r²SCAN+rVV10, 3 runs (12 atoms): 135 to 287 s each on 8 vCPUs (AMD EPYC).", "a crystal's HSE06 single point in VASP, after one in r²SCAN+rVV10, 3 runs (12 atoms): 523 to 681 s each on 32 vCPUs (AMD EPYC, Intel Xeon).", "a crystal's r²SCAN+rVV10 relaxation in VASP, with steps from PET-MAD (12 atoms): 473 s on 16 vCPUs (AMD EPYC).", "a crystal's single points in VASP, in r²SCAN+rVV10, r²SCAN, PBEsol and the LDA, with Bader's charges by critic2 (12 atoms): 176 s on 16 vCPUs (AMD EPYC)."]}